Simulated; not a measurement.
{"formula": "Sc2SeS2", "space_group": "Immm", "property": "point defect", "of": {"defect": "S vacancy"}, "method": {"name": "DD-RSH-CAM supercell at one k-point, with the atoms held where r²SCAN left them after a search in PBEsol, and corrected for its size", "program": "VASP 6.6.1, with our DFT code for the band gap and the permittivities, and pydefect 0.10.1 for the correction", "known_error": "Seven anion vacancies' levels were 0.2 eV from measured ones on average."}, "notes": ["Charges from +2 to 0 were calculated, in a supercell of 50 atoms whose images lie 10.9 Å apart. There, at one mean-value k-point, away from Γ, VASP relaxed five defect structures with PBEsol, and then, with r²SCAN, the best at each charge that the defect held. A relaxation stops, often at its first step in the second functional, once it is predicted to gain under 4 meV more in the first or 8 meV in the second, and that gain is counted. One that runs out of steps may have up to 50 meV left. The size correction (after Kumagai and Oba) uses a static permittivity of 15 to 22 by axis.", "The remaining notes are on the crystal's structure and ground state.", "The gap in r²SCAN is typically 20 to 30% too narrow, by our tests."], "caution": "Some of these results are doubtful; see the notes after them.", "structure": {"cell": {"a": 3.765, "b": 5.112, "c": 11.86}, "sites": [["Sc", "4i", 0, 0, 0.1631], ["Se", "2b", 0, 0.5, 0.5], ["S", "4j", 0.5, 0, 0.3098]], "relaxed_in": "r²SCAN", "starting_structure": "a calculated one, made by putting other elements into a structure from the Materials Project or the Crystallography Open Database and relaxing it with the learned potential PET-OMat"}, "values": {"host_band_gap_eV": 2.45, "stable_charges": [2, 1, 0], "further_charges_may_be_stable": true, "transition_levels": [{"charges": "+2/+1", "above_valence_band_eV": 1.86, "below_conduction_band_eV": 0.59}, {"charges": "+1/0", "above_valence_band_eV": 2.29, "below_conduction_band_eV": 0.17}]}, "ground_state": {"method": "r²SCAN", "program": "our DFT code", "energy_above_hull_meV_per_atom": 13, "magnetic_order": "none"}, "notes_on_the_results": {"notes": ["VASP then ran DD-RSH-CAM on three of the defect's structures and on the perfect cell, with the atoms held. Those are the states that were stable in r²SCAN or might become so, and the hybrid hasn't tested any other charge. The valence-band top is the perfect cell's highest level, moved by r²SCAN's step from its k-point to the true top, and the gap of 2.5 eV is DD-RSH-CAM's by our DFT code. DD-RSH-CAM's share of exact exchange falls from 100% at short range to 13% at long range, which is the inverse of the crystal's electronic permittivity, and is half way between at 0.4 Å.", "As the Fermi level rises through the gap, the defect's charge goes from +2 to +1, then 0. (+2/+1) lies 1.86 eV above the valence-band top and 0.59 eV below the conduction-band bottom. (+1/0) lies 2.29 eV above the valence-band top and 0.17 eV below the conduction-band bottom. No negative state was found to be stable in the gap.", "Counting from the valence-band top, the study from r²SCAN's energies, in HSE06's gap of 2.1 eV, has (+2/+1) at 1.55 eV; (+1/0) at 1.92 eV. That puts (+2/+1) 0.57 eV and (+1/0) 0.21 eV below HSE06's conduction-band bottom.", "At a charge of +2, its 4 nearest Sc (at first 2.57 Å away) move about 0.3 Å outwards. At a charge of +1, with one unpaired electron and 79% of the atoms' spin on four Sc, its 4 nearest Sc (at first 2.57 Å away) move about 0.15 Å outwards. At a charge of 0, its 4 nearest Sc (at first 2.57 Å away) move about 0.05 Å outwards.", "No run was made at a negative charge, since the search stops where PBEsol shows no level of the defect's own for more electrons, so such a state isn't ruled out."]}, "run_times": {"this_property": ["Our DFT code, r²SCAN DFPT permittivity and Born charges with their ground state (5 atoms, 144 k-points, further k-points of its own for the field's response): 41 s on 4 vCPUs (AMD EPYC).", "Our DFT code, RPA@r²SCAN dielectric matrix at one q-point with its ground state (5 atoms, 9 k-points, 1,025 empty bands, 150 eV screening cutoff): 12 s on 16 vCPUs (AMD EPYC).", "Our DFT code, DD-RSH-CAM single point (5 atoms, 72 k-points): 23 s on 16 vCPUs (AMD EPYC).", "Our DFT code, DD-RSH-CAM's screened stand-in single point with band energies (5 atoms, 72 k-points, bands at 3 k-points): 28 s on 16 vCPUs (AMD EPYC).", "Our DFT code, r²SCAN single point (5 atoms, 72 k-points): 5 s on 4 vCPUs (AMD EPYC).", "Our DFT code, HSE06 single point with band energies (5 atoms, 72 k-points, bands at 3 k-points): 80 s on 16 vCPUs (AMD EPYC).", "Our DFT code, r²SCAN single point with band energies (5 atoms, 243 k-points, bands at 4 k-points): 9 s on 4 vCPUs (AMD EPYC).", "Our DFT code, r²SCAN DFPT Γ-point phonons, permittivity and Born charges with their ground state (5 atoms, 144 k-points, further k-points of its own for the field's response): 17 s on 16 vCPUs (AMD EPYC).", "pydefect, finite-size charge corrections, 7 runs: 2 to 3 s each on 4 vCPUs (AMD EPYC), summing to 17 s.", "Its runs, timed or not, include those on the perfect crystal, and the semilocal search for the defect's structures."]}}